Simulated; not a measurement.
{"formula": "AgVO3·H2O", "space_group": "Pnma", "property": "point defect", "of": {"defect": "O vacancy", "site": ["O", "4c", 0.4513, 0.25, 0.8372]}, "method": {"name": "HSE06 supercell at one k-point, with the atoms held where r²SCAN+rVV10 left them after a search in PBEsol, and corrected for its size", "program": "VASP 6.6.1, with our DFT code for the band gap and the permittivities, and pydefect 0.10.1 for the correction", "known_error": "Seven anion vacancies' levels were 0.5 eV from measured ones on average."}, "notes": ["The remaining notes are on the crystal's structure and ground state.", "r²SCAN+rVV10 puts Cu's and Ag's filled d levels too high, so such a compound's gap is typically 0.8 to 1.5 eV too narrow, and can close."], "caution": "Some of these results are doubtful; see the notes after them.", "values": {"stable_charges": null, "transition_levels": null}, "structure": {"cell": {"a": 6.565, "b": 3.69, "c": 15.382}, "sites": [["Ag", "4c", 0.0861, 0.25, 0.0941], ["V", "4c", 0.3804, 0.25, 0.9387], ["O", "4c", 0.0842, 0.25, 0.4685], ["O", "4c", 0.1243, 0.25, 0.9453], ["O", "4c", 0.1995, 0.25, 0.2282], ["O", "4c", 0.4513, 0.25, 0.8372], ["H", "8d", 0.1427, 0.0449, 0.2608]], "relaxed_in": "r²SCAN+rVV10", "starting_structure": "a measured one from the Crystallography Open Database"}, "ground_state": {"method": "r²SCAN+rVV10", "program": "our DFT code", "energy_above_hull_meV_per_atom": 57, "magnetic_order": "none"}, "notes_on_the_results": {"notes": ["Charges from +2 to −2 were calculated, in a supercell of 128 atoms whose images lie 9.9 Å apart. There, at one mean-value k-point, away from Γ, VASP relaxed 19 defect structures with PBEsol, and then, with r²SCAN+rVV10, the best at each charge that the defect held. A relaxation stops, often at its first step in the second functional, once it is predicted to gain under 4 meV more in the first or 8 meV in the second, and that gain is counted. One that runs out of steps may have up to 50 meV left. The size correction (after Kumagai and Oba) uses a static permittivity taken as 6.3 to 14.6 by axis. In our DFT code's perturbation theory with r²SCAN a polar vibration is too near zero in frequency to fix the permittivity, and that vibration is taken as real and very soft. Of three sites it is on the one that is lowest at a charge of +2, by 0.08 and 1.43 eV in PBEsol. Its other charges were started only there, and on another site its levels may differ. Of the four sites that O has, only three were calculated.", "VASP then ran HSE06 on five of the defect's structures and on the perfect cell, with the atoms held. Those are the states that were stable in r²SCAN or might become so, and the hybrid hasn't tested any other charge. The valence-band top is the perfect cell's highest level, moved by r²SCAN's step from its k-point to the true top, and the gap of 3.3 eV is HSE06's by our DFT code.", "Its levels in HSE06 aren't settled, since not every run finished soundly.", "Counting from the valence-band top, the study from r²SCAN+rVV10's energies, in the same gap, has (+2/+1) at 1.37 eV; (+1/0) at 1.75 eV; (0/−1) at 2.05 eV; (−1/−2) at 3.06 eV.", "These further numbers aren't settled. By HSE06's own states, at +2, +1, 0 and −1, (+2/+1) lies 0.97 eV above the valence-band top, and (+1/−1) lies 1.34 eV below the conduction-band bottom.", "The remaining notes are on the crystal's structure and ground state.", "The crystal's relaxation moved far from the starting structure.", "Its volume ends 9% smaller and its cell's a ends 8% shorter than in the measured structure from which it began. The calculation leaves out thermal and zero-point expansion."]}, "run_times": {"this_property": ["Our DFT code, r²SCAN single point (32 atoms, 24 k-points): 12 s on 4 vCPUs (AMD EPYC).", "Our DFT code, r²SCAN single point (32 atoms, 108 k-points): 17 s on 16 vCPUs (AMD EPYC).", "Our DFT code, r²SCAN single point with band energies, 3 runs (32 atoms, 24 k-points): from 10 s (bands at 25 k-points) to 14 s (bands at 36 k-points) on 16 vCPUs (AMD EPYC), summing to 38 s.", "Our DFT code, HSE06 single point with band energies (32 atoms, 24 k-points, bands at 3 k-points): 2.7 min on 16 vCPUs (AMD EPYC).", "Our DFT code, r²SCAN single point with band energies (32 atoms, 64 k-points, bands at 4 k-points): 9 s on 16 vCPUs (AMD EPYC).", "Our DFT code, r²SCAN DFPT Γ-point phonons, permittivity and Born charges with their ground state (32 atoms, 40 k-points, further k-points of its own for the field's response): 76 s on 16 vCPUs (AMD EPYC).", "pydefect, finite-size charge corrections, 22 runs: 2 to 6 s each on 4 vCPUs (AMD EPYC), summing to 76 s.", "Its runs, timed or not, include those on the perfect crystal, and the semilocal search for the defect's structures."]}}